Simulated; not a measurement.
{"formula": "In5Sb", "space_group": "P-62m", "property": "optical response and colour of a metal", "method": {"name": "r²SCAN", "program": "dft", "known_error": "In our tests on 21 metals, its reflectance near 633 nm missed the measured one by 4 percentage points in the median, but by 19 to 28 in copper, TiN and AuAl₂, and in an earlier test by 38 in VN."}, "notes": ["The spectrum is that of independent particles, without local fields or spin–orbit coupling. The free electrons' damping isn't calculated, but taken as 0.1 eV. The transitions between bands are smeared by 0.1 eV, and their lifetimes, which would smooth peaks and dips, are left out.", "A reflectance is a flat surface's at normal incidence, and the colour is that of its mirror reflection in daylight. They and ε are means over polarisations. The film is free-standing and has that mean ε, and the sunlight is AM1.5G. The sphere is far smaller than the wavelength, and a value for a range is a mean over photon energy.", "The lowest plasmon is taken as the first energy at which ε₁ rises through zero with an ε₂ under 2, or under 5 if that zero is sharp. The strongest peak of energy loss can lie far higher. Over 8 eV ε₁ often grazes zero, so the plasmon can be many eV wide, and another zero could have counted. Its energy hasn't been tested against measurement."], "values": {"unscreened_plasma_energy_of_free_electrons_eV": 8.14, "polarisation_of_plasmon_and_onset": "none, as they are those of the mean ε", "lowest_plasmon_eV": 11.62, "interband_onset_eV": null, "reflectance_percent": {"450 nm": 88, "550 nm": 88, "633 nm": 88, "650 nm": 87}, "permittivity_at_633_nm": {"ε1": -42, "ε2": 21}, "interband_ε2": {"0.5 eV": 164, "0.75 eV": 108, "1 eV": 74, "1.25 eV": 51, "1.5 eV": 35, "2 eV": 19, "3 eV": 6.1, "5 eV": 1.5}, "plasmonic_quality_−ε1/ε2_at_633_nm": 2.0, "colour_CIELAB": {"L*": 95, "a*": -1, "b*": 0, "C*": 1}, "sunlight_absorbed_by_an_opaque_piece_percent": 12, "daylight_through_a_10_nm_film_percent": 13, "width_of_hyperbolic_range_eV": 0.0, "absorption_of_a_small_sphere_in_water_um2_per_um3": {"400 to 700 nm": 4.7, "700 to 1350 nm": 1.2}, "mean_interband_ε2_from_800_to_2500_nm": 78}, "structure": {"cell": {"a": 5.76, "c": 5.611}, "sites": [["In", "2c", "1/3", "2/3", 0], ["In", "3g", 0.3324, 0, 0.5], ["Sb", "1a", 0, 0, 0]], "relaxed_in": "r²SCAN", "starting_structure": "a calculated one from the Alexandria database"}, "ground_state": {"method": "r²SCAN", "program": "dft", "energy_above_hull_meV_per_atom": 141, "magnetic_order": "none"}, "notes_on_the_results": {"notes": ["With the transitions between bands, the lowest plasmon lies at 11.62 eV, where the mean ε₁ rises through zero and ε₂, with the free electrons' part, is 0.17.", "The mean ε₂ of the transitions between bands is already over 1 at 0.3 eV, the lowest energy that is looked at, so no onset is given. A clear window, in which it stays under 1 just above the plasmon, is looked for only where the plasmon lies under 5 eV.", "At 633 nm, depending on the polarisation, it reflects 88% across c and 86% along c, a contrast of 2 points.", "The absorption of a small sphere of it in water has no strong, clear peak between 0.5 and 5 eV, but rises to 83 μm² per μm³ by 5 eV. The sphere's plasmon needs ε₁ near −3.5 and a small ε₂."]}, "run_times": {"this_property": ["r²SCAN single point with independent-particle optics (6 atoms, 8×8×8 k-mesh, 89 bands, k·p interpolation between the k-points): 56 s on 4 vCPUs (AMD EPYC)."]}}